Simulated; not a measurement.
{"property": "formation energy and charge levels of a defect in a 2D semiconductor or insulator", "host": "monolayer MoTe₂ (2H)", "formula": "MoTe2", "defect": "an adatom of La", "symbol": "La_ad", "series": ["Adatoms on monolayer MoTe₂, with what is put in changing", "Monolayers with La as an adatom, with the host changing"], "method": "Plane-wave PAW DFT in our DFT code, on a free-standing monolayer that repeats only in its plane, with no symmetry and no vibrations. r²SCAN+rVV10 made 113 rough relaxations in a cell of 36 sites at one k-point, from different sites, remade bonds, random moves and net spins, and from the lowest neutral shapes among 120 relaxations in a learned potential. The search had no starts from the learned potential PET-MAD. In 3,051 other cases its starts gave a neutral form over 0.1 eV (4% of a typical gap) below the other first starts' in 1.0%, and such a form of another defect in 2.4%. That test covered only neutral states. r²SCAN+rVV10 relaxed the lowest few at each charge in the main cell of 108 sites at Γ, and HSE06, which has no dispersion here, relaxed the lowest few of those, and each charge's shape at the next. r²SCAN+rVV10 also tried HSE06's lowest. rev-vdW-DF2 relaxed only r²SCAN+rVV10's lowest, or failing that HSE06's. Each of these three functionals has its own lattice, which is held. Forces were brought under 0.025 eV/Å. The charges from −2 to +2 were tried. The screened hybrid is a single point on HSE06's structure. It is r²SCAN with a share of exact exchange that follows the sheet's calculated screening, from 5% at short range to 100% at long range. Spin–orbit coupling is only in the values that name it, which are single points with any moment along the normal. Each listed charge's lowest state in the main cell was tested by our DFT code's search for lower electronic states. A charged cell is corrected to a lone defect by our own form of the dielectric-slab correction (after Komsa and others, Phys. Rev. X 4, 031044), with r²SCAN+rVV10's static polarisabilities and the far atoms' potentials.", "lab_check_and_known_error": "This kind missed its lab check for levels, sites and ionisation energies, and passed it for the type of doping. The levels were measured by tunnelling in Mo and W dichalcogenides on substrates, while these sheets are free, and are themselves uncertain by 0.1 to 0.35 eV. With spin–orbit shifts added, HSE06's one-electron levels missed 21 measured depths by 0.30 eV on average (14% of the gap, against a mark of 10%), mostly by being shallower, and ordered 87% of clearly different pairs rightly. Its charge transition levels missed 12 by 0.29 eV (15%), the screened hybrid's by 0.27 (14%), and both ordered only 55% rightly. HSE06 had the measured type of doping in 24 of 26 cases, and the site, shape or spin in 10 of 14, some of them measured on thicker crystals, and two hosts' ionisation energies missed by 3% on average. Before doubtful measurements were set aside those were 25 of 29, 10 of 15 and, for three hosts, 6%. No formation energy was checked against a measurement. In r²SCAN+rVV10, and mostly in Mo and W dichalcogenides, a cell about twice as large moved formation energies and levels by 0.02 eV on average (under 1% of the mean energy or gap), though a shallow carrier's can move by 0.2. In that functional VASP repeated 49 formation energies to 0.02 eV on average (0.7% of their mean size), and 99 levels to under 0.01 eV (0.3% of the gap). In 59 cases from across this kind, a search with three times the starts found an HSE06 state that was over 0.1 eV lower (4% of a typical gap) at 10 of 195 charges, by up to 0.85 eV, though at none in a Mo or W dichalcogenide.", "definitions": "A defect counts as named while its guests stay near their sites and no other atom leaves its own by most of a bond. Other defects of the same atoms, such as swaps, weren't searched in full. Charge transition levels are thermodynamic, between the lowest shapes and spins found at each charge, and include the weakly screened energy of charging a sheet in vacuum. Of the band gaps, only the screened hybrid's and G₀W₀'s have that energy too, so a level just beyond another method's edge (a negative depth) can be inside a free sheet's gap. The screened hybrid's depths can be a few tenths of an eV too large, as its gap is mostly wider than G₀W₀'s and lacks spin–orbit coupling. A substrate or a dielectric would narrow the gap, and make donors and acceptors shallower. A carrier spreads over the cell if its mean weight on the outer half of the atoms is over 60% of that on all. A charge that is only such a carrier isn't counted, and a method that doesn't hold a charge has no value for its levels. A defect that is positive at mid-gap acts as a donor, and one that is negative as an acceptor, while a neutral one may still be a deep trap. There two charges are given where a level lies within 0.1 eV, and a neutral defect's spread carrier counts as given up. The screening length is 2π times the in-plane polarisability. One-electron levels are Kohn–Sham eigenvalues above that method's valence band, aligned by the far atoms with no charge correction. They're among the ten bands on either side of the last filled one, less those that spread over the cell. Without spin or spin–orbit coupling each holds two electrons. HSE06's solid reservoirs have r²SCAN+rVV10's cells, which are scaled to its own minimum unless they hold layers, chains or molecules. In a limit that is rich in one of the host's elements, the monolayer sets the other's, and no further compound is considered. A method in which the monolayer is unstable against its elements has no such limits. Heights count from the bent sheet, and nearest atoms are in Å from the defect's middle, with z along the normal. Moments are Hirshfeld's. A small v is a vacancy.", "notes": ["La_ad(0) has another spin within 0.05 eV in HSE06, so its spin is undecided.", "La_ad(0) has opposed moments in HSE06, which favours them, so it may be a broken-symmetry stand-in for the true spin state. Its largest moment is 1.1 μB there, and 1.0 in r²SCAN+rVV10.", "La_ad(-1) has another spin within 0.05 eV in HSE06, so its spin is undecided.", "La_ad(-1) has opposed moments in HSE06, which favours them, so it may be a broken-symmetry stand-in for the true spin state. Its largest moment is 1.2 μB there, and 1.0 in r²SCAN+rVV10.", "La_ad(-1) ended with other moments in rev-vdW-DF2 than it started with.", "In HSE06 the level to the charge -2 lies well inside the conduction band, and isn't listed.", "In HSE06 the charge +2 is stable over less than 0.15 eV, which is within the method's error.", "In HSE06 and the screened hybrid the charge -1 is stable over less than 0.15 eV, which is within the method's error."], "host_values": {"lattice_constants_Å": {"HSE06": [3.512], "r²SCAN+rVV10": [3.54], "rev-vdW-DF2": [3.538]}, "bonds_in_HSE06_Å": {"Mo–Te": [2.7]}, "band_gap_eV": {"HSE06": 1.57, "screened hybrid": 1.9, "r²SCAN+rVV10": 1.17, "rev-vdW-DF2": 1.11, "r²SCAN+rVV10 with spin–orbit coupling": 1.04, "G₀W₀ from r²SCAN, on HSE06's structure": 1.67}, "valence_band_from_the_vacuum_eV": {"HSE06": -5.22, "screened hybrid": -5.4, "r²SCAN+rVV10": -5.08, "rev-vdW-DF2": -5.08, "r²SCAN+rVV10 with spin–orbit coupling": -4.95}, "static_screening_length_in_r²SCAN+rVV10_Å": 67.6, "carriers_trapped_by_the_perfect_sheet": {"about": "In the same cells and methods, the sheet with no defect was searched for a pair of holes or of electrons that traps itself, from joined atoms and broken bonds, and in HSE06 for a single carrier, from a few distortions. A positive depth means that they are lower trapped than in the band, and a negative one that the state is metastable. No barrier to trapping was calculated, and none of this was checked against a measurement.", "states": [{"carriers": "an electron", "structure_in_HSE06": "No bond is made or broken. The largest moment is 0.78 μB, on Mo.", "transition": "(0/-1)", "below_the_conduction_band_eV": {"HSE06": -0.06, "screened hybrid": 0.02}}, {"carriers": "two electrons", "structure_in_HSE06": "No bond is made or broken. The largest moment is 0.80 μB, on Mo.", "transition": "(0/-2)", "below_the_conduction_band_eV": {"HSE06": -0.33, "screened hybrid": -0.24}}]}, "formation_energy_eV_per_formula_unit": {"HSE06": -1.0, "r²SCAN+rVV10": -0.66, "rev-vdW-DF2": -0.53}}, "formation_energy_when_neutral_eV": {"from double-hcp La": {"HSE06": 1.57, "r²SCAN+rVV10": 1.58, "rev-vdW-DF2": 1.9}}, "energy_released_as_the_free_neutral_atom_joins_the_sheet_eV": {"HSE06": 2.34, "r²SCAN+rVV10": 2.64, "rev-vdW-DF2": 2.47}, "charge_with_the_Fermi_level_at_mid_gap": {"HSE06": "+1", "screened hybrid": "+1", "r²SCAN+rVV10": "+1", "rev-vdW-DF2": "+1"}, "charges_stable_within_the_gap": {"HSE06": [2, 1, 0, -1], "screened hybrid": [2, 1, 0, -1]}, "charge_transition_levels": [{"transition": "(+2/+1)", "from_the_vacuum_eV": {"HSE06": -5.08, "screened hybrid": -5.11, "r²SCAN+rVV10": -5.15, "rev-vdW-DF2": -5.2, "r²SCAN+rVV10 with spin–orbit coupling": -5.14}, "above_the_valence_band_eV": {"HSE06": 0.14, "screened hybrid": 0.29, "r²SCAN+rVV10": -0.08, "rev-vdW-DF2": -0.12, "r²SCAN+rVV10 with spin–orbit coupling": -0.19}, "below_the_conduction_band_eV": {"HSE06": 1.43, "screened hybrid": 1.61, "r²SCAN+rVV10": 1.25, "rev-vdW-DF2": 1.23, "r²SCAN+rVV10 with spin–orbit coupling": 1.23}}, {"transition": "(+1/0)", "from_the_vacuum_eV": {"HSE06": -4.29, "screened hybrid": -4.22, "r²SCAN+rVV10": -4.29, "rev-vdW-DF2": -4.32, "r²SCAN+rVV10 with spin–orbit coupling": -4.27}, "above_the_valence_band_eV": {"HSE06": 0.92, "screened hybrid": 1.18, "r²SCAN+rVV10": 0.79, "rev-vdW-DF2": 0.76, "r²SCAN+rVV10 with spin–orbit coupling": 0.67}, "below_the_conduction_band_eV": {"HSE06": 0.65, "screened hybrid": 0.72, "r²SCAN+rVV10": 0.39, "rev-vdW-DF2": 0.35, "r²SCAN+rVV10 with spin–orbit coupling": 0.36}}, {"transition": "(0/-1)", "from_the_vacuum_eV": {"HSE06": -3.69, "screened hybrid": -3.58, "r²SCAN+rVV10": -3.69, "rev-vdW-DF2": -3.72, "r²SCAN+rVV10 with spin–orbit coupling": -3.67}, "above_the_valence_band_eV": {"HSE06": 1.53, "screened hybrid": 1.82, "r²SCAN+rVV10": 1.39, "rev-vdW-DF2": 1.36, "r²SCAN+rVV10 with spin–orbit coupling": 1.27}, "below_the_conduction_band_eV": {"HSE06": 0.04, "screened hybrid": 0.08, "r²SCAN+rVV10": -0.22, "rev-vdW-DF2": -0.25, "r²SCAN+rVV10 with spin–orbit coupling": -0.23}, "notes_on_the_results": {"caution": ["In HSE06 and the screened hybrid the perfect sheet's own level for trapped electrons is deeper than this one or within 0.2 eV of it, so in this step the defect holds them little better, if at all."]}}], "agreement_of_the_methods": "HSE06, r²SCAN+rVV10 and rev-vdW-DF2 agree on the sign of the formation energy from the elements, and span 0.33 eV, or 17% of the largest. HSE06, screened hybrid, r²SCAN+rVV10 and rev-vdW-DF2 agree on its charge at mid-gap. From the vacuum, the 4 functionals' (+2/+1) levels span 0.12 eV, or 8% of HSE06's gap. From the vacuum, the 4 functionals' (+1/0) levels span 0.10 eV, or 6% of HSE06's gap. From the vacuum, the 4 functionals' (0/-1) levels span 0.14 eV, or 9% of HSE06's gap.", "states": [{"charge": 2, "method": "HSE06", "net_spin_μB": 1, "structure": "One La lies 2.19 Å beyond the sheet's outer plane of atoms, in line with a site of Mo along the normal, with 3 Te at 3.04, 3.06 and 3.08 Å and 1 Mo at 3.90 Å.", "largest_moments_μB": ["La 0.70", "Mo 0.10", "Mo 0.09", "Mo 0.05", "Te 0.05", "Mo -0.05"], "Bader_charges_e": ["La +1.43"], "one_electron_levels_in_the_gap_eV": {"HSE06": ["0.28: up, filled, 57% on La, 22% on Mo, 21% on Te", "1.15: up, empty, 43% on La, 30% on Mo, 27% on Te", "1.44: up, empty, 75% on Mo, 20% on Te, 5% on La", "1.56 (×2): up, empty, 51% on Mo, 34% on Te, 15% on La", "1.29: down, empty, 36% on Mo, 35% on La, 29% on Te", "1.47 (×2): down, empty, 70% on Mo, 22% on Te, 8% on La"], "r²SCAN+rVV10 with spin–orbit coupling": ["0.19: filled", "0.68: empty", "0.80 (×2): empty", "0.84 (×3): empty", "0.90: empty", "0.94 (×3): empty", "0.98 (×2): empty", "1.02 (×2): empty"]}, "charge_correction_eV": 3.24, "nearest_atoms": ["La 0.00 0.00 4.04", "Te 1.81 -1.05 1.84", "Te -1.85 -1.05 1.83", "Te -0.01 2.14 1.83", "Mo -0.02 0.01 0.13"]}, {"charge": 1, "method": "HSE06", "net_spin_μB": 2, "structure": "One La lies 2.19 Å beyond the sheet's outer plane of atoms, in line with a site of Mo along the normal, with 3 Te at 3.04 Å and 1 Mo at 3.94 Å.", "largest_moments_μB": ["La 1.06", "Mo 0.15", "Mo 0.15", "Mo 0.15", "Mo 0.15", "Mo 0.14", "Mo 0.14"], "Bader_charges_e": ["La +1.21"], "one_electron_levels_in_the_gap_eV": {"HSE06": ["0.77 (×2): up, filled, 47% on La, 28% on Mo, 25% on Te"], "r²SCAN+rVV10 with spin–orbit coupling": ["0.56 (×2): filled"]}, "charge_correction_eV": 0.92, "nearest_atoms": ["La 0.00 0.00 4.01", "Te 0.00 2.09 1.81", "Te 1.81 -1.05 1.81", "Te -1.81 -1.05 1.81", "Mo 0.00 0.00 0.07"], "next_states_found": [{"higher_by_eV": {"HSE06": 0.13}, "net_spin_μB": 2, "structure": "One La lies 2.12 Å beyond the sheet's outer plane of atoms, in line with a site of Mo along the normal, with 3 Te at 3.00, 3.04 and 3.06 Å and 1 Mo at 3.84 Å. Its moments are opposed (a broken-symmetry state), so this isn't a true gap between multiplets."}]}, {"charge": 0, "method": "HSE06", "net_spin_μB": 3, "structure": "One La lies 2.14 Å beyond the sheet's outer plane of atoms, in line with a site of Mo along the normal, with 3 Te at 3.02 Å and 1 Mo at 3.89 Å.", "largest_moments_μB": ["La 1.05", "Mo 0.86", "Mo 0.78", "Mo -0.35", "Mo -0.14", "Mo 0.14", "Mo 0.13"], "Bader_charges_e": ["La +1.16"], "one_electron_levels_in_the_gap_eV": {"HSE06": ["0.53: up, filled, 69% on Mo, 28% on Te", "0.85 (×2): up, filled, 46% on La, 29% on Mo, 25% on Te", "0.13: down, filled, 70% on Mo, 29% on Te"], "r²SCAN+rVV10 with spin–orbit coupling": ["0.07: filled", "0.60: filled", "0.64: filled", "0.69: filled"]}, "nearest_atoms": ["La 0.00 0.00 3.95", "Te 1.74 -1.06 1.72", "Te -0.03 2.20 1.88", "Te -1.81 -1.04 1.75", "Mo -0.05 0.21 0.07"], "next_states_found": [{"higher_by_eV": {"HSE06": 0.04}, "net_spin_μB": 1, "structure": "One La lies 2.13 Å beyond the sheet's outer plane of atoms, in line with a site of Mo along the normal, with 3 Te at 3.01 (×2) and 3.06 Å and 1 Mo at 3.88 Å. Its moments are opposed (a broken-symmetry state), so this isn't a true gap between multiplets."}, {"higher_by_eV": {"HSE06": 0.09}, "net_spin_μB": 3, "structure": "One La lies 2.07 Å beyond the sheet's outer plane of atoms, in line with a site of Mo along the normal, with 3 Te at 2.99 (×2) and 3.05 Å and 1 Mo at 3.79 Å."}]}, {"charge": -1, "method": "HSE06", "net_spin_μB": 2, "structure": "One La lies 2.07 Å beyond the sheet's outer plane of atoms, in line with a site of Mo along the normal, with 3 Te at 3.00 (×2) and 3.03 Å and 1 Mo at 3.82 Å.", "largest_moments_μB": ["Mo -1.18", "La 0.96", "Mo 0.87", "Mo -0.66", "Mo 0.66", "Mo 0.65", "Mo 0.58"], "Bader_charges_e": ["La +1.17"], "one_electron_levels_in_the_gap_eV": {"HSE06": ["0.09: up, filled, 70% on Mo, 29% on Te", "0.57: up, filled, 51% on Mo, 26% on Te, 22% on La", "0.82: up, filled, 42% on Mo, 33% on La, 26% on Te", "0.87: up, filled, 43% on Mo, 31% on La, 25% on Te", "0.19: down, filled, 69% on Mo, 31% on Te", "0.52: down, filled, 69% on Mo, 30% on Te"], "r²SCAN+rVV10 with spin–orbit coupling": ["0.06: filled", "0.61 (×2): filled", "0.64: filled", "0.89: filled"]}, "charge_correction_eV": 0.43, "nearest_atoms": ["La 0.00 0.00 3.89", "Te 1.83 -1.05 1.77", "Te -1.93 -1.14 1.90", "Te 0.04 2.08 1.68", "Mo -0.18 -0.17 0.07"], "next_states_found": [{"higher_by_eV": {"HSE06": 0.02}, "net_spin_μB": 4, "structure": "One La lies 2.10 Å beyond the sheet's outer plane of atoms, in line with a site of Mo along the normal, with 3 Te at 3.00 and 3.02 (×2) Å and 1 Mo at 3.84 Å."}]}], "lowest_neutral_shapes_of_the_search": [{"method": "r²SCAN+rVV10, roughly, in the small cell", "above_the_lowest_eV": 0.0, "net_spin_μB": 3, "structure": "One La lies 2.15 Å beyond the sheet's outer plane of atoms, in line with a site of Mo along the normal, with 3 Te at 3.04 Å and 1 Mo at 3.91 Å."}, {"method": "r²SCAN+rVV10, roughly, in the small cell", "above_the_lowest_eV": 0.25, "net_spin_μB": 3, "structure": "One La lies 2.23 Å beyond the sheet's outer plane of atoms, in a hollow, with 3 Te at 3.07 Å."}], "run_times": ["r²SCAN+rVV10 single point in our DFT code (36 atoms): 14 s on 4 vCPUs (AMD EPYC).", "r²SCAN+rVV10 rough relaxations of the search, up to eight in turn, in our DFT code, 22 runs (37 atoms): 75 to 10,423 s each on 4 vCPUs (AMD EPYC 9755).", "relaxations with a learned potential, and not DFT (37 atoms): 3 s on one shared H100.", "r²SCAN+rVV10 single point in our DFT code, 7 runs (108 to 109 atoms): 43 to 404 s each on 16 vCPUs (AMD EPYC, AMD EPYC 9755).", "r²SCAN+rVV10 relaxation in our DFT code, 17 runs (109 atoms): 193 to 1,532 s each on 16 vCPUs (AMD EPYC 9755, Intel Xeon 6975P-C, Intel Xeon Platinum 8375C).", "HSE06 single point in our DFT code (108 atoms): 14 s on one H100.", "HSE06 relaxation in our DFT code, 16 runs (109 atoms): 23 to 83 s each on one H100.", "HSE06 search for a lower electronic state in our DFT code, 5 runs (109 atoms): 48 to 101 s each on one H100.", "r²SCAN+rVV10 search for a lower electronic state in our DFT code, 5 runs (109 atoms): 579 to 1,182 s each on 16 vCPUs (AMD EPYC 9755).", "screened hybrid single point in our DFT code (108 atoms): 31 s on one H200.", "screened hybrid single point with a search for a lower electronic state in our DFT code, 5 runs (109 atoms): 145 to 225 s each on one H100.", "rev-vdW-DF2 single point in our DFT code (108 atoms): 26 s on 16 vCPUs (AMD EPYC).", "rev-vdW-DF2 relaxation with a search for a lower electronic state in our DFT code, 5 runs (109 atoms): 414 to 949 s each on 16 vCPUs (AMD EPYC 9755).", "r²SCAN+rVV10 spin–orbit single point in our DFT code (108 atoms): 15 s on one H200.", "r²SCAN+rVV10 spin–orbit single point with a search for a lower electronic state in our DFT code, 5 runs (109 atoms): 56 to 124 s each on one H100."]}